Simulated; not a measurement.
{"series": "Layers of Ti*, on the faces of conductors", "what_changes": "the face", "about": "These values are gathered from the members' own records, and the series may have further members that aren't given here. A pair of members is compared in the methods that have both. The methods disagree on it if two put it in opposite orders, each by more than any stated margin, and it's otherwise too close to tell if one is within that margin. Signs are counted likewise. A percentage is null where the mean size is within the margin. Agreement between methods doesn't show that they're right.", "quantities": [{"quantity": "the rise in the mean energy of a copy from a lone one to 5 a nm², with the layer's energy taken as linear between the calculated counts, in eV", "methods_and_checks": ["Plane-wave PAW DFT. rev-vdW-DF2 made the structures and vibrations, from starts that learned potentials proposed, and r²SCAN+rVV10, optB88-vdW and RPBE are single points on those structures. optB88-vdW is close kin to rev-vdW-DF2, so their agreement shows little. RPBE has no dispersion, so it binds large fragments too weakly, to the slab and to each other. A star marks what is adsorbed. Energies are electronic, with no zero-point energy unless they say so. PET-MAD ran with D3 dispersion. Each layer is the lowest that was found with every copy whole and touching the slab, and with no atom of the slab over about 1.8 Å from its site. It has to repeat with the cell, so an order that doesn't fit is missed. Copies may not come within bonding distance, of about 1.25 single bonds, except by metal, Si or B atoms, or as bare P. Nothing here tests a layer against breaking up, or against a compound of the film. Against the 7 densest layers seen in vacuum on Ru and Rh, the mean absolute error was 0.10 of a layer (17% of the mean size) in rev-vdW-DF2, 0.14 (23%) in r²SCAN+rVV10, 0.10 (17%) in optB88-vdW and 0.08 (14%) in RPBE. Ours end where one more molecule binds by under 30 kT, partly at assumed temperatures, and Cl's and Br's were 56% and 31% too dense in rev-vdW-DF2, though slow sticking may limit the measured ones. Against 2 measured falls of binding with coverage on Ru, the mean absolute error was 0.18 eV (41% of the mean size) in rev-vdW-DF2, 0.15 (34%) in r²SCAN+rVV10, 0.18 (40%) in optB88-vdW and 0.07 (16%) in RPBE. So rev-vdW-DF2 met our pass mark (20% in the layers, and 0.2 eV and 50% in the falls). No measured case was of a large ligand, or on Mo or a compound."], "members": [{"member": "Al₃Ti(110)", "note": "Its own record lists doubts.", "rev-vdW-DF2": -0.29, "r²SCAN+rVV10": -0.2, "optB88-vdW": -0.27, "RPBE": -0.27}, {"member": "C49-TiSi₂(021)", "note": "It includes a rebuilding of the face, and so isn't only the copies' effect on each other.", "rev-vdW-DF2": 0.27, "r²SCAN+rVV10": 0.33, "optB88-vdW": 0.25, "RPBE": 0.29}, {"member": "C54-TiSi₂(111)", "note": "It includes a rebuilding of the face, and so isn't only the copies' effect on each other.", "rev-vdW-DF2": 0.1, "r²SCAN+rVV10": 0.12, "optB88-vdW": 0.09, "RPBE": 0.15}, {"member": "C54-TiSi₂(131)", "note": "It includes a rebuilding of the face, and so isn't only the copies' effect on each other.", "rev-vdW-DF2": 0.0, "r²SCAN+rVV10": 0.06, "optB88-vdW": 0.01, "RPBE": -0.01}, {"member": "TiN(100)", "note": "Its own record lists doubts.", "rev-vdW-DF2": -1.35, "r²SCAN+rVV10": -1.58, "optB88-vdW": -1.33, "RPBE": -1.51}, {"member": "TiSi(210)", "note": "Its own record lists doubts.", "rev-vdW-DF2": -0.46, "r²SCAN+rVV10": -0.32, "optB88-vdW": -0.45, "RPBE": -0.41}, {"member": "Ti₅Si₃(0001)", "note": "Its own record lists doubts.", "rev-vdW-DF2": -0.01, "r²SCAN+rVV10": -0.02, "optB88-vdW": -0.01, "RPBE": 0.02}, {"member": "γ-TiAl(110)", "note": "Its own record lists doubts.", "rev-vdW-DF2": -0.24, "r²SCAN+rVV10": -0.26, "optB88-vdW": -0.22, "RPBE": -0.2}], "agreement": {"margin": 0.03, "all methods but RPBE": {"on_each_member's_sign": {"agree": 6, "disagree": 0, "too_close_to_tell": 2}, "on_each_pair's_order": {"agree": 26, "disagree": 1, "too_close_to_tell": 1}}, "all methods": {"on_each_member's_sign": {"agree": 6, "disagree": 0, "too_close_to_tell": 2}, "on_each_pair's_order": {"agree": 26, "disagree": 1, "too_close_to_tell": 1}}, "r²SCAN+rVV10 against rev-vdW-DF2": {"on_each_member's_sign": {"agree": 6, "disagree": 0, "too_close_to_tell": 2}, "on_each_pair's_order": {"agree": 26, "disagree": 1, "too_close_to_tell": 1}, "mean_difference": 0.0137, "mean_absolute_difference_as_percent_of_the_mean_size": 23.2, "mean_absolute_difference_in_changes_between_members_as_percent_of_their_mean_size": 22.2}, "optB88-vdW against rev-vdW-DF2": {"on_each_member's_sign": {"agree": 6, "disagree": 0, "too_close_to_tell": 2}, "on_each_pair's_order": {"agree": 27, "disagree": 0, "too_close_to_tell": 1}, "mean_difference": 0.00625, "mean_absolute_difference_as_percent_of_the_mean_size": 4.0, "mean_absolute_difference_in_changes_between_members_as_percent_of_their_mean_size": 3.2}, "RPBE against rev-vdW-DF2": {"on_each_member's_sign": {"agree": 6, "disagree": 0, "too_close_to_tell": 2}, "on_each_pair's_order": {"agree": 27, "disagree": 0, "too_close_to_tell": 1}, "mean_difference": 0.005, "mean_absolute_difference_as_percent_of_the_mean_size": 14.0, "mean_absolute_difference_in_changes_between_members_as_percent_of_their_mean_size": 12.1}}}]}